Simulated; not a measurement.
{"formula": "ZnIn6Sn", "space_group": "C2/m", "property": "orbital make-up of the electronic states", "method": {"name": "r²SCAN, with Löwdin's projections of the states", "program": "our DFT code", "known_error": "In our tests on 61 crystals, our DFT code and VASP agreed within 0.05 eV on a centre and 1 point on a share nine times in ten, but another choice of orbitals often changes a share by 10 to 60% of itself, and typically moves a centre by 0.1 eV, or by 0.3 for an early metal's d and 0.7 for a metal's p."}, "notes": ["Our DFT code projects the states on free atoms' orbitals, made orthogonal by Löwdin's method, and our own script averages over energy, so counts and shares are approximate.", "A shell's centre is the mean energy of the middle 80% of its filled states, over all its element's atoms, and its marks are the means around their 10% and 90% points. Its count includes its share of the bonds, so a formally empty shell has one too.", "In our tests against measurement (in arXiv:1505.05245 and arXiv:2007.11150), r²SCAN put the d states of Zn and Cd 1.6 to 3.2 eV too high.", "Energies are from the Fermi level, and states are counted down to −17 eV. A shell may have gaps between its marks, so its centre is a mean and needn't be a level. Weight in a distant band can pull a mark far out, and the centre too.", "Densities of states are of both spins, and are converged to about 5%, except beside narrow peaks and in dips. Those at the Fermi level are averaged over about 0.1 eV, so beside a steep edge they take in its tail.", "The rest of the states lies in shells that aren't named, such as most elements' outer s, or in no orbital, as between the atoms. Most metals' empty p shells aren't projected on, so their neighbours' counts and shares take in part of that weight.", "These states are calculated without spin–orbit coupling, which would split In 5p and Sn 5p.", "The remaining notes are on the crystal's structure and ground state.", "r²SCAN puts grey tin, the reference for Sn, about 0.1 eV per atom too far below white tin, the metal (against the real difference in Mehl et al., arXiv:2010.07168). So a metal's formation energy can be about 0.1 eV too high for each Sn atom, as our fit to measured intermetallics also finds, with a wide scatter. That changes its energy above the hull only where elemental Sn is a competing phase."], "values": {"filled_shells": {"Zn 3d": {"electrons_per_atom": 10.0, "centre_eV": -7.47, "lower_mark_eV": -7.6, "upper_mark_eV": -7.3}, "In 5s": {"electrons_per_atom": 1.3, "centre_eV": -4.72, "lower_mark_eV": -8.5, "upper_mark_eV": -1.1}, "In 5p": {"electrons_per_atom": 1.8, "centre_eV": -3.67, "lower_mark_eV": -8.1, "upper_mark_eV": -0.6}, "Sn 5s": {"electrons_per_atom": 1.7, "centre_eV": -6.46, "lower_mark_eV": -9.2, "upper_mark_eV": -2.0}, "Sn 5p": {"electrons_per_atom": 2.5, "centre_eV": -2.56, "lower_mark_eV": -6.8, "upper_mark_eV": -0.4}}, "states_at_the_fermi_level_per_eV_per_atom": 0.43, "mean_states_per_eV_per_atom_in_ranges_from_the_fermi_level": {"−1.5 to 0 eV": 0.44, "−0.3 to 0 eV": 0.44, "0 to 0.3 eV": 0.44, "0 to 1.5 eV": 0.46}, "shares_at_the_fermi_level_percent": {"In 5p": 53, "In 5s": 20, "Sn 5p": 16, "Sn 5s": 2, "the rest": 8}, "states_at_the_fermi_level_per_eV_per_atom_of_its_element": {"Zn 3d": 0.008, "In 5s": 0.12, "In 5p": 0.31, "Sn 5s": 0.083, "Sn 5p": 0.56}}, "structure": {"cell": {"a": 7.216, "b": 10.721, "c": 6.095, "beta": 120.19}, "sites": [["Zn", "2a", 0, 0, 0], ["In", "4i", 0.4809, 0, 0.2352], ["In", "8j", 0.2328, 0.2384, 0.2441], ["Sn", "2c", 0, 0, 0.5]], "relaxed_in": "r²SCAN", "starting_structure": "a calculated one from the Alexandria database"}, "ground_state": {"method": "r²SCAN", "program": "our DFT code", "energy_above_hull_meV_per_atom": 92, "magnetic_order": "none"}, "notes_on_the_results": {"notes": ["Within 1.5 eV of the Fermi level the density of states, per eV and atom and averaged over about 0.1 eV, is highest (0.51) at +1.45 eV. Within 1.5 eV of the Fermi level it is lowest (0.42) at +0.05 eV."]}, "run_times": {"this_property": ["Our DFT code, r²SCAN single point with density of states (8 atoms, 7×7×7 k-mesh, 1,872-point k-mesh for the density of states): 43 s on 16 vCPUs (AMD EPYC)."]}}